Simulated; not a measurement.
{"formula": "In0.75Sc0.25TaO4", "space_group": "P2/c", "property": "random alloy", "of": {"alloy": "In1-xScxTaO4", "x": 0.25}, "method": {"name": "r²SCAN on a special quasirandom cell of 120 atoms, at 0 K and without the entropy of mixing; the gap is HSE06's without spin–orbit coupling, self-consistent on one k-point, plus what a dense mesh adds in the end members, and with degenerate band edges averaged", "program": "Our DFT code, and icet 4.0 for the arrangement", "known_error": "In our tests on 35 oxides of early transition metals to which it gave over 4 eV, HSE06's gap was always wider than the measured one, mostly an edge of absorption, by 1.0 eV on average; in 15 alloys, mostly of tetrahedral semiconductors, its bowing was 0.2 eV off on average."}, "notes": ["A point with no name holds a band edge of an end member, and in the alloy may lie on a valley's slope.", "The gap with spin–orbit coupling is HSE06's, less the 0.02 eV that the coupling takes from the end members' gaps in r²SCAN, in proportion.", "In our tests two codes' mixing energies differed by up to 1.3 meV per atom, which here would be 0.04 eV in the interaction parameter.", "The distances are means over each shared site's 6 nearest atoms.", "Coordinates of k are in the reciprocal axes of the conventional cell."], "values": {"band_gap_eV": 5.38, "band_gap_with_spin_orbit_eV": 5.36, "gap_type": "indirect", "valence_top_at": "near k = (0.33, 0, −0.26)", "conduction_bottom_at": "near k = (0.13, 0, 0.45)", "least_direct_gap_eV": 5.67, "gaps_to_the_conduction_edge_at_other_points_eV": {"near k = (0.12, 0, −0.36)": 5.6, "zone-boundary point k = (0, 0.5, 0)": 5.6, "near k = (0.27, 0.5, −0.36)": 5.71, "Γ": 5.76, "near k = (0.05, 0.5, −0.34)": 5.79, "near k = (0.36, 0, 0.39)": 5.81}, "bowing_at_this_x_eV": 0.72, "end_members_gaps_in_this_structure_eV": {"InTaO4": 5.32, "ScTaO4": 5.84}, "mixing_energy_meV_per_atom": 2.0, "interaction_parameter_eV_per_shared_site": 0.064, "formation_energy_eV_per_atom": -2.842, "density_g_per_cm3": 7.91, "volume_Å3_per_atom": 11.98, "volume_above_vegards_law_percent": 0.0, "mean_nearest_neighbour_distances_Å": {"In–O": 2.17, "Sc–O": 2.13}}, "structure": {"cell": {"a": 4.835, "b": 5.772, "c": 5.154, "beta": 91.33}, "sites": [[{"In": 0.75, "Sc": 0.25}, "2e", 0, 0.1775, 0.25], ["Ta", "2f", 0.5, 0.6746, 0.25], ["O", "4g", 0.2393, 0.1191, 0.5982], ["O", "4g", 0.2848, 0.396, 0.0636]], "relaxed_in": "r²SCAN", "starting_structure": "one between the relaxed InTaO4 and ScTaO4, both begun in the structure of InTaO4, which is a measured one from the Crystallography Open Database"}, "ground_state": {"method": "r²SCAN", "program": "our DFT code", "energy_above_hull_meV_per_atom": 2}, "repeats": [{"of": "a random alloy's supercell", "report": ["VASP and our DFT code each calculated the alloy's cell and its end members' again in r²SCAN, with the atoms held. The cell had fewer k-points than for its values, whose error the two codes share.", "VASP's mixing energy is 0.1 meV per atom lower, and its forces on the cell differ by up to 0.09 eV/Å.", "On those k-points the cell's gap is 4.29 eV in VASP, and 4.30 in our DFT code. HSE06 wasn't repeated."], "run_times": {"this_calculation": ["Our DFT code, r²SCAN single point with band energies (120 atoms, 1 k-point, bands at 2 k-points): 22 s on 16 vCPUs (AMD EPYC).", "Our DFT code, r²SCAN single point with band energies, 2 runs (12 atoms, bands at 2 k-points): 18 s (300 k-points) and 19 s (256 k-points) on 4 vCPUs (AMD EPYC)."]}}], "notes_on_the_results": {"notes": ["The bowing is of the gap from near k = (0.33, 0, −0.26) to near k = (0.13, 0, 0.45), which is 5.32 eV in InTaO4 and 6.11 in ScTaO4.", "The structure is the supercell's average, in InTaO4's symmetry, and the atoms lie up to 0.05 Å from its sites. A learned potential took the relaxation's first steps, and DFT finished it.", "The formation energy is relative to tetragonal In, hcp Sc (ferromagnetic in r²SCAN, unlike the real metal; the moments lower that metal by about 40 meV per Sc atom), bcc Ta and O₂ molecules."]}, "run_times": {"this_property": ["Our DFT code, r²SCAN single point, 3 runs (12 atoms): from 5 s (48 k-points) to 14 s (72 k-points, spin-polarised) on 4 vCPUs (Intel Xeon), summing to 30 s.", "Our DFT code, r²SCAN relaxation (12 atoms, 72 k-points, 6 steps): 8 s on 4 vCPUs (Intel Xeon).", "Our DFT code, r²SCAN single point with band energies (12 atoms, 72 k-points, bands at 149 k-points): 15 s on 16 vCPUs (Intel Xeon).", "Our DFT code, r²SCAN single point with band energies, 2 runs (12 atoms, 72 k-points): 6 s (bands at 20 k-points) and 7 s (bands at 21 k-points) on 4 vCPUs (Intel Xeon).", "Our DFT code, r²SCAN+SOC single point with band energies (12 atoms, 48 k-points, bands at 16 k-points): 6 s on 16 vCPUs (AMD EPYC).", "The learned potential PET-MAD, first guess at the structure, which DFT may not use (12 atoms): 13 s on 4 vCPUs (AMD EPYC).", "Our DFT code, r²SCAN single point, 5 runs (12 atoms): from 8 s (80 k-points) to 12 s (300 k-points) on 4 vCPUs (AMD EPYC), summing to 46 s.", "Our DFT code, r²SCAN relaxation, 3 runs (12 atoms): from 7 s (48 k-points, 2 steps) to 12 s (72 k-points, 6 steps) on 4 vCPUs (AMD EPYC), summing to 29 s.", "Our DFT code, r²SCAN relaxation (120 atoms, 2×2×2 k-mesh, 5 steps): 92 s on 16 vCPUs (AMD EPYC).", "Our DFT code, r²SCAN single point with band energies, 2 runs: 7 s (12 atoms, 72 k-points, bands at 147 k-points) and 52 s (120 atoms, 1 k-point, bands at 8 k-points) on 16 vCPUs (AMD EPYC).", "Our DFT code, r²SCAN single point with band energies, 4 runs (12 atoms): from 6 s (10 k-points, bands at 8 k-points) to 10 s (72 k-points, bands at 39 k-points) on 4 vCPUs (AMD EPYC), summing to 32 s.", "The learned potential PET-MAD, relaxations of the shaken end members, with the choice of their supercell (120 atoms): 55 s on 4 vCPUs (AMD EPYC).", "Our DFT code, HSE06 single point with band energies, 4 runs (12 atoms, bands at 8 k-points): from 11 s (40 k-points) to 18 s (10 k-points) on 16 vCPUs (AMD EPYC), summing to 57 s.", "icet and the learned potential PET-MAD, search for a special quasirandom structure, and its relaxation to start DFT from (120 atoms): 53 s on 4 vCPUs (AMD EPYC).", "Our DFT code, r²SCAN+SOC single point with band energies, 2 runs (12 atoms, 10 k-points, bands at 8 k-points): 12 s each on 4 vCPUs (AMD EPYC).", "Our DFT code, HSE06 single point with unfolded bands (120 atoms, 1 k-point, bands at 8 k-points): 67 min on 16 vCPUs (AMD EPYC).", "Together these used 19 vCPU-hours.", "Of these, the runs added for a random alloy's supercell (methods run: r²SCAN, a learned potential, HSE06, r²SCAN+SOC) used 19 vCPU-hours.", "A calculation may also rest on runs that weren't added for it.", "Its runs, timed or not, include those on its pure end members."]}}